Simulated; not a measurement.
{"formula": "Ba3SrSb2O9", "space_group": "P-1", "property": "point defect", "of": {"defect": "Ba on Sr's site", "site": ["Sr", "1b", 0, 0, 0.5]}, "method": {"name": "DD-RSH-CAM supercell at one k-point, with the atoms held where r²SCAN left them after a search in PBEsol, and corrected for its size", "program": "VASP 6.6.1, with our DFT code for the band gap and the permittivities, and pydefect 0.10.1 for the correction"}, "notes": ["VASP then ran DD-RSH-CAM on three of the defect's structures and on the perfect cell, with the atoms held. Those are the states that were stable in r²SCAN or might become so, and the hybrid hasn't tested any other charge. The valence-band top is the perfect cell's highest level, moved by r²SCAN's step from its k-point to the true top, and the gap of 6.8 eV is DD-RSH-CAM's by our DFT code. These values leave out spin–orbit coupling, which hardly changes the ground state's gap. DD-RSH-CAM's share of exact exchange falls from 100% at short range to 28% at long range, which is the inverse of the crystal's electronic permittivity, and is half way between at 0.3 Å.", "An electron that might trap itself beside it wasn't sought. This Ba has no valence electron left to give once the defect's charge is 0, so at +2 the further holes are on the host's atoms. Only the nearest neighbours are listed, so longer bonds may be left out.", "In our tests on nine oxides of Zn, Cd or main-group metals, DD-RSH-CAM's gap was always wider than the measured one, by 0.7 eV on average. So this gap may be too wide, and levels may lie nearer one edge or both than is given.", "The remaining notes are on the crystal's structure and ground state.", "The gap in r²SCAN is typically 20 to 30% too narrow, by our tests."], "caution": "Some of these results are doubtful; see the notes after them.", "structure": {"cell": {"a": 6.114, "b": 6.118, "c": 15.173, "alpha": 90.17, "beta": 91.99, "gamma": 119.79}, "sites": [["Ba", "2i", 0.0115, 1.005, 0.2498], ["Ba", "2i", 0.3087, 0.6465, 0.9067], ["Ba", "2i", 0.3567, 0.6781, 0.5976], ["Sr", "1a", 0, 0, 0], ["Sr", "1b", 0, 0, 0.5], ["Sb", "2i", 0.3087, 0.6493, 0.344], ["Sb", "2i", 0.3591, 0.6874, 0.1562], ["O", "2i", 0.0542, 0.5641, 0.2346], ["O", "2i", 0.0815, 0.327, 0.3939], ["O", "2i", 0.1761, 0.8421, 0.3981], ["O", "2i", 0.1774, 0.3999, 0.0767], ["O", "2i", 0.2756, 0.908, 0.0906], ["O", "2i", 0.3131, 0.1996, 0.891], ["O", "2i", 0.4151, 0.2602, 0.5713], ["O", "2i", 0.4378, 0.486, 0.2544], ["O", "2i", 0.5151, 0.9468, 0.2612]], "relaxed_in": "r²SCAN", "starting_structure": "a measured one from the Crystallography Open Database"}, "values": {"host_band_gap_eV": 6.84, "stable_charges": null, "transition_levels": [{"charges": "+2/+1", "above_valence_band_eV": null, "below_conduction_band_eV": null}, {"charges": "+1/0", "above_valence_band_eV": null, "below_conduction_band_eV": null}]}, "ground_state": {"method": "r²SCAN", "program": "our DFT code", "energy_above_hull_meV_per_atom": 0, "magnetic_order": "none"}, "notes_on_the_results": {"notes": ["Charges from +2 to −2 were calculated, in a supercell of 90 atoms whose images lie 10.6 Å apart. There, at one mean-value k-point, away from Γ, VASP relaxed 18 defect structures with PBEsol, and then, with r²SCAN, the best at each charge that the defect held. A relaxation stops, often at its first step in the second functional, once it is predicted to gain under 4 meV more in the first or 8 meV in the second, and that gain is counted. One that runs out of steps may have up to 50 meV left. The size correction (after Kumagai and Oba) uses a static permittivity of 16 to 28 by axis. Of two sites it is on the one that is lowest at a charge of 0, by 0.03 eV in PBEsol. Its other charges were started only there, and on another site its levels may differ.", "The study in r²SCAN has these doubts. A hole traps itself beside it by 0.88 eV, and in the perfect crystal by 0.89 eV, so the defect hardly binds it, and the energy and levels at a charge of +1 aren't counted. Whether a charge more positive than 0 is stable isn't known, since that turns on an energy that this method can't give. The hybrid ran only on its structures, so a level beside a charge of +1 isn't settled here either.", "As the Fermi level rises through the gap, the defect's charge seems to go from +2 to +1, then 0. (+2/+1) isn't settled, and came out 1.53 eV above the valence-band top and 5.31 eV below the conduction-band bottom. (+1/0) isn't settled, and came out 1.69 eV above the valence-band top and 5.15 eV below the conduction-band bottom. No negative state was found to be stable in the gap.", "Counting from the valence-band top, the study from r²SCAN's energies, in HSE06's gap of 5.1 eV, has (+2/+1) unsettled at 0.07 eV; (+1/0) at 0.88 eV. That puts (+1/0) 4.24 eV below HSE06's conduction-band bottom. That study's energy at a charge of +1 isn't plain r²SCAN's, whose self-interaction tends to spread a carrier. The trapped hole's energy is taken from its orbital, as calculated in the same structure without that carrier. Not all of that study's levels are settled.", "At a charge of 0, it has 6 O at 2.47 to 2.54 Å, where Sr had 6 O at 2.37 to 2.44 Å. At a charge of +1, with one unpaired electron and 87% of the atoms' spin on two O, it has 6 O at 2.49 to 2.56 Å, where Sr had 6 O at 2.37 to 2.44 Å. At a charge of +2, it has 6 O at 2.50 to 2.63 Å, where Sr had 6 O at 2.37 to 2.44 Å, and one O atom has moved 1.4 Å off its site, and two O have formed a bond of 1.54 Å.", "At a charge of +1, DD-RSH-CAM leaves a force of 0.9 eV/Å, net of any in the perfect cell, on an atom, so that state might gain up to some tenths of an eV by relaxing. With self-interaction taken out, the study in r²SCAN traps a hole 0.88 eV from the valence-band top, at a charge of +1. Methods can differ by half an eV or more on such a carrier, even on one structure."], "on_the_method": {"known_error": "This sort of defect wasn't checked systematically, but donors' levels deeper than 0.1 eV were 0.4 eV from measured ones on average, and anion vacancies' 0.2 eV."}}, "run_times": {"this_property": ["Our DFT code, r²SCAN DFPT permittivity and Born charges with their ground state (30 atoms, 24 k-points, further k-points of its own for the field's response): 39 s on 16 vCPUs (AMD EPYC).", "Our DFT code, RPA@r²SCAN dielectric matrix at one q-point with its ground state (30 atoms, 4 k-points, 2,053 empty bands, 150 eV screening cutoff): 4.3 min on 16 vCPUs (Intel Xeon).", "Our DFT code, DD-RSH-CAM single point (30 atoms, 12 k-points): 5.0 min on 16 vCPUs (Intel Xeon).", "Our DFT code, DD-RSH-CAM's screened stand-in single point with band energies (30 atoms, 12 k-points, bands at 4 k-points): 6.3 min on 16 vCPUs (Intel Xeon).", "Our DFT code, r²SCAN single point (30 atoms, 24 k-points): 8 s on 16 vCPUs (Intel Xeon).", "Our DFT code, HSE06 single point with band energies (30 atoms, 12 k-points, bands at 4 k-points): 5.0 min on 16 vCPUs (Intel Xeon).", "Our DFT code, r²SCAN single point with band energies (30 atoms, 50 k-points, bands at 4 k-points): 22 s on 16 vCPUs (Intel Xeon).", "Our DFT code, r²SCAN DFPT Γ-point phonons, permittivity and Born charges with their ground state (30 atoms, 24 k-points, further k-points of its own for the field's response): 2.7 min on 16 vCPUs (AMD EPYC).", "pydefect, finite-size charge corrections, 20 runs: 2 to 4 s each on 4 vCPUs, summing to 51 s.", "Its runs, timed or not, include those on the perfect crystal, and the semilocal search for the defect's structures."]}}